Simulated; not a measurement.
{"formula": "Li3CaCoN3", "space_group": "R-3", "property": "orbital make-up of the electronic states", "method": {"name": "r²SCAN, with Löwdin's projections of the states", "program": "our DFT code", "known_error": "In our tests on 61 crystals, our DFT code and VASP agreed within 0.05 eV on a centre and 1 point on a share nine times in ten, but another choice of orbitals often changes a share by 10 to 60% of itself, and typically moves a centre by 0.1 eV, or by 0.3 for an early metal's d and 0.7 for a metal's p."}, "notes": ["Our DFT code projects the states on free atoms' orbitals, made orthogonal by Löwdin's method, and our own script averages over energy, so counts and shares are approximate.", "A shell's centre is the mean energy of the middle 80% of its filled states, over all its element's atoms, and its marks are the means around their 10% and 90% points. Its count includes its share of the bonds, so a formally empty shell has one too.", "What a shell has below the lowest energy that is counted, as in the 2s bands of N, O and F, is left out, so its count can be short.", "Energies are from the Fermi level, and states are counted down to −12 eV. A shell may have gaps between its marks, so its centre is a mean and needn't be a level. Weight in a distant band can pull a mark far out, and the centre too.", "Densities of states are of both spins, and are converged to about 5%, except beside narrow peaks and in dips. Those at the Fermi level are averaged over about 0.1 eV, so beside a steep edge they take in its tail.", "The rest of the states lies in shells that aren't named, such as most elements' outer s, or in no orbital, as between the atoms. Most metals' empty p shells aren't projected on, so their neighbours' counts and shares take in part of that weight.", "The empty d shell of Ca is projected on for the shares, and not for the counts.", "The d shell of Ca is wide enough to take in part of the neighbours' states, so its weight at the Fermi level can be too high.", "The remaining notes are on the crystal's structure and ground state.", "r²SCAN can give a metal moments that are too large, or that the real one lacks, and can choose the wrong order."], "caution": "The crystal's structure or ground state is in some doubt; see the notes after the results.", "values": {"filled_shells": {"Co 3d": {"electrons_per_atom": 7.1, "centre_eV": -4.33, "lower_mark_eV": -5.8, "upper_mark_eV": -1.6}, "N 2p": {"electrons_per_atom": 4.6, "centre_eV": -2.87, "lower_mark_eV": -4.9, "upper_mark_eV": -1.1}}, "states_at_the_fermi_level_per_eV_per_atom": 0.33, "mean_states_per_eV_per_atom_in_ranges_from_the_fermi_level": {"−1.5 to 0 eV": 0.24, "−0.3 to 0 eV": 0.34, "0 to 0.3 eV": 0.23, "0 to 1.5 eV": 0.29}, "shares_at_the_fermi_level_percent": {"N 2p": 67, "Co 3d": 25, "Ca 3d": 3, "the rest": 5}, "states_at_the_fermi_level_per_eV_per_atom_of_its_element": {"Ca 3d": 0.083, "Co 3d": 0.65, "N 2p": 0.59}}, "structure": {"cell": {"a": 5.749, "c": 18.227}, "sites": [["Li", "18f", 0.0207, 0.386, 0.3713], ["Ca", "6c", 0, 0, 0.1628], ["Co", "6c", 0, 0, 0.4329], ["N", "18f", 0.0049, 0.3079, 0.587]], "relaxed_in": "r²SCAN", "starting_structure": "a calculated one from the Open Quantum Materials Database"}, "ground_state": {"method": "r²SCAN", "program": "our DFT code", "energy_above_hull_meV_per_atom": 34, "magnetic_order": "ferromagnetic"}, "notes_on_the_results": {"notes": ["Within 1.5 eV of the Fermi level the density of states, per eV and atom and averaged over about 0.1 eV, is highest (0.67) at +0.50 eV. It stays above half of that from +0.33 to +0.78 eV. Within 1.5 eV of the Fermi level it is lowest (0.013) at −0.85 eV.", "The remaining notes are on the crystal's structure and ground state.", "Without a U, r²SCAN may turn an insulating nitride with moments into a metal: in our tests HSE06 opened a gap of over 0.3 eV in 12 of 40 such metals."]}, "run_times": {"this_property": ["Our DFT code, r²SCAN single point with density of states, 2 runs (16 atoms, 8×8×8 k-mesh, 14×14×14 k-mesh for the density of states, spin-polarised): 51 s to 1.9 min each on 16 vCPUs.", "Of these, the runs added for the analysis of the shells (methods run: r²SCAN) used 14 vCPU-minutes.", "Of these, the runs added for the analysis of the Fermi level (methods run: r²SCAN) used 30 vCPU-minutes.", "A calculation may also rest on runs that weren't added for it."]}}